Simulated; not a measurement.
{"formula": "CdBr2", "space_group": "R-3m", "property": "lattice thermal conductivity", "of": {"temperature_K": 600}, "method": {"name": "the phonons' Boltzmann equation with three-phonon, four-phonon and isotope scattering, and wave-like tunnelling between branches, on forces from r²SCAN+rVV10", "program": "The DFT code, phono3py 4.13 and FourPhonon 1.3, with our own scripts for the force constants", "known_error": "In our tests near 300 K, some in PBEsol, crystals that were too anharmonic for this method or had imaginary modes came out at 0.3 to 4 times the measured value."}, "notes": ["An element's sites are numbered in the order in which the structure lists them.", "Wavevectors q are in the reciprocal axes of the conventional cell.", "The remaining notes are on the crystal's structure and ground state.", "The gap of a halide in r²SCAN+rVV10 is typically 25 to 35% too narrow, by our tests."], "caution": "Some of these results are doubtful; see the notes after them.", "structure": {"cell": {"a": 3.98, "c": 37.706}, "sites": [["Cd", "3a", 0, 0, 0], ["Cd", "3b", 0, 0, 0.5], ["Br", "6c", 0, 0, 0.1251], ["Br", "6c", 0, 0, 0.2918]], "relaxed_in": "r²SCAN+rVV10", "starting_structure": "a calculated one from the Open Quantum Materials Database"}, "values": {"conductivity_W_per_m_K": null}, "ground_state": {"method": "r²SCAN+rVV10", "program": "dft", "energy_above_hull_meV_per_atom": 0, "magnetic_order": "none"}, "notes_on_the_results": {"notes": ["The conductivity isn't settled, since in displacements as large as thermal motion's at 600 K the cubic forces are 34.9% of the harmonic ones, and we trust force constants of the lattice at rest only up to 30%. The fitted force constants give no imaginary phonon.", "Its phonons' widths are on average 10.2% of their frequencies, where we trust this perturbation theory only up to 8%. The solution itself came to 0.87 W/(m K), as a mean over directions. That and the figures below may be far off, and count as no values. In our tests, crystals that were too anharmonic mostly came out at 0.4 to 0.9 times their measured conductivities, but CuI at 4 times. The force constants were fitted to the forces in 124 randomly displaced supercells, with Born charges found by perturbation theory with r²SCAN.", "By direction, the solution came to 1.13 W/(m K) in the plane of a and b, and 0.33 along c. The lowest isn't settled, since much of it is tunnelling between modes, which this method overestimates across weakly bound layers or chains.", "The heat capacity is 1.43 MJ/(m³ K). In displacements as large as classical thermal motion's, the cubic forces are 35% of the harmonic ones. The strongest bonds set that figure, which says little of a loosely held atom. Over all the modes, most of which carry little heat, the phonons' widths are on average 10.2% of their frequencies. Four-phonon collisions make 20% of the scattering of those that carry the heat.", "Half of the heat is carried by phonons below 35 cm⁻¹, and nine tenths below 82, in a spectrum that reaches 185. Half is carried by free paths of over 5.8 nm, in modes that hold 2.8% of the heat capacity. Half is carried by phonons that are faster than 1.6 km/s, and half by those that live longer than 3.2 ps. These medians follow whichever modes still carry the heat, so more scattering can raise them.", "By frequency, in steps of 20 cm⁻¹ from zero, the shares of the heat are 18, 38, 22, 12, 4 and 3%, with 4% above 120. By branch, counted from the lowest at each wavevector, the first 6 carry 14, 14, 22, 13, 15 and 11%, and the other 12 together 11%.", "These are the 8 modes with the largest shares of the heat on this mesh of 2,025 wavevectors, each with its number of equivalent wavevectors, its frequency, speed and lifetime, and their joint share: branch 3 at q = (1/15, 0, 0), ×6, 20 cm⁻¹, 3.1 km/s, 15 ps, 3.2%; branch 3 at q = (1/15, 0, 1/3), ×6, 20 cm⁻¹, 3.0 km/s, 16 ps, 2.7%; branch 3 at q = (0, 1/15, 1/3), ×6, 21 cm⁻¹, 3.0 km/s, 13 ps, 2.1%; branch 3 at q = (0, 0, 1/3), ×2, 6 cm⁻¹, 2.0 km/s, 160 ps, 1.9%; branch 2 at q = (1/15, 0, 0), ×6, 11 cm⁻¹, 1.7 km/s, 23 ps, 1.4%; branch 4 at q = (1/15, 0, 2/3), ×6, 21 cm⁻¹, 2.8 km/s, 12 ps, 1.3%; branch 2 at q = (0, 1/15, 1/3), ×6, 11 cm⁻¹, 1.6 km/s, 25 ps, 1.2%; branch 4 at q = (0, 1/15, 2/3), ×6, 23 cm⁻¹, 2.9 km/s, 9.1 ps, 1.0%. The modes nearest Γ also stand for the longer waves that the mesh misses, so their shares, and those of the lowest frequencies, depend on the mesh. The four-phonon rates are sampled at random, so the lifetime and share of a mode that is scattered mostly that way can be far off.", "It would be 24% higher without four-phonon scattering, the same with one isotope of each element, and 3% lower by relaxation times, which treat every collision as resisting the flow. Tunnelling between modes gives 15% of it, or 0.13 W/(m K), which is left out of the shares of the heat above. Our own correction for the longest sound waves, which phono3py's mesh samples poorly, gives 6% of the conductivity. In grains of 100 nm, whose walls scatter every phonon, it is 0.77 W/(m K), or 89% as much. That includes 0.13 W/(m K) of tunnelling, which was calculated again with the walls' scattering added to the modes' widths. Of the heat in those grains, tunnelling aside, half is carried below 40 cm⁻¹ and nine tenths below 89, and the lowest three branches carry 46%. Tunnelling isn't calculated again for the mean values without four-phonon scattering and with one isotope of each element, but is held at 0.13 W/(m K).", "By the fitted force constants, the lowest optical mode at Γ is 19 cm⁻¹, moving the atoms mostly perpendicular to c, with 56% of its kinetic energy on Br (28% on Br2 and 28% on Br1) and 44% on Cd (22% on Cd2 and 22% on Cd1); and the lowest mode of the waves that double the cell, at q = (0, 0, 3/2), is 13 cm⁻¹, moving the atoms mostly perpendicular to c, with 58% of its kinetic energy on Br (58% on Br2) and 42% on Cd (42% on Cd1). Under 40 cm⁻¹ the fit can be off by tens of cm⁻¹, and can hide a weak instability. A mode can be low because its atoms are heavy, so these shares needn't show which atom is held most loosely.", "At 600 K its phonons are strongly damped. Heat then also shifts their frequencies, which is left out, and can change the value by a third or more.", "A separate calculation of its harmonic spectrum, by frozen waves, found no imaginary mode at its own wavevectors."]}, "run_times": {"this_property": ["Drawing of randomly displaced supercells: 1 s on 4 vCPUs (AMD EPYC).", "r²SCAN+rVV10 single point, 126 runs: from 7 s (18 atoms, 4 k-points) to 26 s (30 atoms, 4 k-points) on 4 vCPUs (Intel Xeon), summing to 36 min.", "r²SCAN+rVV10 single point, 2 runs (30 atoms, 10 k-points): 14 s each on 16 vCPUs (Intel Xeon).", "r²SCAN DFPT permittivity and Born charges with their ground state (6 atoms, 64 k-points, further k-points of its own for the field's response): 38 s on 4 vCPUs (Intel Xeon).", "phono3py and FourPhonon, phonon Boltzmann transport with three-phonon scattering and randomly sampled four-phonon processes, after a fit of force constants to given forces (6 atoms, 2,025 three-phonon q-points): 2.7 min on 16 vCPUs (AMD EPYC).", "Together these used 3.3 vCPU-hours."]}}